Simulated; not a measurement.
{"formula": "Zn2SnSiAs4", "space_group": "I-42m", "property": "relaxed structure and formation energy", "method": {"name": "r²SCAN", "program": "dft", "known_error": "On compounds other than oxides and halides in our tests, it missed measured formation enthalpies by 0.06 eV per atom and volumes by 1.6% on average. Its competing phases and elements may have used any of our builds. Put on one zero, their energies agreed within 0.13 meV per atom in nine of ten, but about one magnetic run in fifty ended in another state."}, "notes": ["A learned potential took the relaxation's first steps, and DFT finished it. No distortion of lower symmetry was looked for, except any that an order of spins or orbitals brings, so the crystal may be unstable against one.", "The values with spin–orbit coupling rest on a further run, with no atom moved. All the others leave it out.", "The hull is built from a list of measured and predicted phases of these elements, in the same method. Most of those were relaxed by a learned potential and then loosely by DFT, which in a few left the potential's cell as it was.", "Our list of phases has no other structure of this formula, so none was compared."], "caution": "Some of these results are doubtful; see the notes after them.", "values": {"formation_energy_eV_per_atom": -0.255, "energy_above_hull_meV_per_atom": 15, "cohesive_energy_eV_per_atom": 3.05, "band_gap_eV": 0.38, "gap_is_direct": false, "least_direct_gap_eV": 0.4, "density_g_per_cm3": 5.16, "volume_Å3_per_atom": 23.23, "magnetic_order": "none", "formation_energy_with_spin_orbit_eV_per_atom": -0.255, "band_gap_with_spin_orbit_eV": 0.3, "least_direct_gap_with_spin_orbit_eV": 0.31, "dimensions_of_bonding": 3, "is_polar": false, "nearest_neighbours_Å": {"Si–As": 2.38, "Zn–As": 2.44, "Sn–As": 2.64}, "neighbours": {"Zn": "4 As at 2.44 Å [ZnAs₄ tetrahedron]", "Sn": "4 As at 2.64 Å [SnAs₄ tetrahedron]", "Si": "4 As at 2.38 Å [SiAs₄ tetrahedron, angles 102 to 113°]", "As": "1 Si at 2.38 Å, 2 Zn at 2.44 Å and 1 Sn at 2.64 Å"}, "lowest_mixture_of_other_formulas": [{"formula": "ZnSiAs2", "space_group": "I-42d", "share_of_atoms": 0.5, "formation_energy_eV_per_atom": -0.279, "structure_is_from": "the Materials Project"}, {"formula": "ZnSnAs2", "space_group": "I-42d", "share_of_atoms": 0.5, "formation_energy_eV_per_atom": -0.261, "structure_is_from": "the Materials Project"}], "energy_above_that_mixture_meV_per_atom": 15}, "structure": {"cell": {"a": 5.702, "c": 11.432}, "sites": [["Zn", "4d", 0, 0.5, 0.25], ["Sn", "2a", 0, 0, 0], ["Si", "2b", 0, 0, 0.5], ["As", "8i", 0.2297, 0.2297, 0.3697]], "relaxed_in": "r²SCAN", "before_relaxation": {"source": "a calculated one from the Alexandria database", "space_group": "I-42m", "cell": {"a": 5.779, "c": 11.559}, "sites": [["Zn", "4d", 0, 0.5, 0.25], ["Sn", "2a", 0, 0, 0], ["Si", "2b", 0, 0, 0.5], ["As", "8i", 0.2293, 0.2293, 0.3694]]}}, "notes_on_the_results": {"notes": ["With a gap as narrow as this crystal's, r²SCAN can put the wrong valley lowest, as it does in Ge.", "Through its 4 As, Zn shares corners with 4 Zn (Zn–As–Zn 111°), 4 Sn and 4 Si. Through its 4 As, Sn shares corners with 8 Zn and 4 Si. Through its 4 As, Si shares corners with 8 Zn and 4 Sn.", "The formation energy is relative to hcp Zn, grey Sn, diamond Si and black As (not its usual form).", "No moments survive from a start with parallel spins.", "The band gap is indirect, from Γ to the zone-boundary point k = (0.5, 0.5, 0). The least direct gap lies at Γ. Here k is in the reciprocal axes of the conventional cell.", "In r²SCAN, a gap as narrow as this crystal's is often half the real one, or less."]}, "run_times": {"relaxation_and_ground_state": ["The learned potential PET-MAD, first guess at the structure, which DFT may not use (8 atoms): 13 s on 4 vCPUs (AMD EPYC).", "r²SCAN single point, 6 runs (8 atoms): from 6 s (75 k-points, light settings) to 12 s (75 k-points, spin-polarised) on 4 vCPUs (AMD EPYC), summing to 57 s.", "r²SCAN relaxation (8 atoms, 5×5×5 k-mesh, 4 steps): 12 s on 4 vCPUs (AMD EPYC).", "r²SCAN single point with band energies, 3 runs (8 atoms, 147 k-points): from 10 s (bands at 7 k-points) to 18 s (bands at 70 k-points) on 4 vCPUs (AMD EPYC), summing to 38 s.", "r²SCAN+SOC single point with band energies (8 atoms, 75 k-points, bands at 8 k-points): 23 s on 4 vCPUs (AMD EPYC).", "Together these used 9.5 vCPU-minutes."]}}